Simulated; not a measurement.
{"formula": "CoPS", "space_group": "P2_13", "property": "spin–orbit splittings at the band edges", "method": {"name": "r²SCAN with spin–orbit coupling", "program": "dft", "known_error": "In our tests on 11 semiconductors with no atom heavier than tellurium, r²SCAN's split-off energies were typically 5% under the measured ones (in Carrier and Wei, arXiv:cond-mat/0403409), while its gaps are usually too narrow, and its spin splittings have had only one test against measurement (Sakano et al., arXiv:1205.3005)."}, "notes": ["The bands, and so the gap, were made self-consistent with spin–orbit coupling, with no atom moved.", "Coordinates of k are in the reciprocal axes of the conventional cell.", "The remaining notes are on the crystal's structure and ground state.", "The gap in r²SCAN is typically 20 to 30% too narrow, by our tests."], "values": {"r²SCAN_gap_without_the_coupling_eV": 1.41, "r²SCAN_gap_with_the_coupling_eV": 1.4, "valence_top_at": "near k = (0.4, 0.38, 0)", "conduction_bottom_at": "near k = (0.19, 0, 0)", "valence_spin_splitting_meV": 13, "conduction_spin_splitting_meV": 10}, "measured": ["Measured on CoPS (pyrite-type derivative, tetragonal): band gap 0.4 eV (298 K)."], "structure": {"cell": {"a": 5.405}, "sites": [["Co", "4a", 0.2526, 0.2526, 0.2526], ["P", "4a", 0.8645, 0.8645, 0.8645], ["S", "4a", 0.6348, 0.6348, 0.6348]], "relaxed_in": "r²SCAN", "starting_structure": "a calculated one from the Materials Project"}, "ground_state": {"method": "r²SCAN", "program": "dft", "energy_above_hull_meV_per_atom": 16, "magnetic_order": "none"}, "notes_on_the_results": {"notes": ["Without the coupling, neither edge is a threefold level that lies clear of the other bands, so no split-off energy is given.", "Spins at the valence edge: the band's two branches lie 13 meV apart. The edge lies 0.189 Å⁻¹ from M, where time reversal makes them meet, and 243 meV higher than the band there. That is more than the splitting, so the edge has been moved by something else, and no linear coefficient describes it.", "Spins at the conduction edge: the band's two branches lie 9.9 meV apart. The edge is a valley away from the k-points at which time reversal makes them meet, so it has no linear coefficient.", "The remaining notes are on the crystal's structure and ground state.", "The crystal lies 16 meV per atom above another structure of this formula, one built by analogy with a form of FePS, in space group P2_1/c."]}, "run_times": {"this_property": ["r²SCAN+SOC single point with band energies (12 atoms, 54 k-points, with a search for the band edges over many further k-points): 14 s on 16 vCPUs (AMD EPYC)."]}}